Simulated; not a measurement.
{"formula": "Cs2SrSnO4", "space_group": "I-4", "property": "band gap", "method": {"name": "HSE06, without phonons or spin–orbit coupling, but for the values that name the coupling", "program": "dft", "known_error": "In our tests on crystals other than halides to which it gave 4 to 6 eV, HSE06 missed 14 measured band gaps by 0.4 eV on average, nearly always too narrow, and 28 edges of absorption by as much, either way."}, "notes": ["The change that spin–orbit coupling makes to the gap is from HSE06 made self-consistent with it."], "structure": {"cell": {"a": 6.505, "c": 8.893}, "sites": [["Cs", "2a", 0, 0, 0], ["Cs", "2c", 0, 0.5, 0.25], ["Sr", "2b", 0, 0, 0.5], ["Sn", "2d", 0, 0.5, 0.75], ["O", "8g", 0.1382, 0.2847, 0.632]], "relaxed_in": "r²SCAN", "starting_structure": "a calculated one from the Alexandria database"}, "values": {"band_gap_eV": 4.25, "gap_type": "direct", "valence_top_at": "Γ", "conduction_bottom_at": "Γ", "least_direct_gap_eV": 4.25, "band_gap_with_spin_orbit_eV": 4.22, "least_direct_gap_with_spin_orbit_eV": 4.22}, "ground_state": {"method": "r²SCAN", "program": "dft", "energy_above_hull_meV_per_atom": 58, "band_gap_eV": 3.28, "band_gap_with_spin_orbit_eV": 3.26, "magnetic_order": "none"}, "run_times": {"this_property": ["HSE06 single point with band energies (8 atoms, 3×3×3 k-mesh, bands at 5 k-points): 21 s on 16 vCPUs (Intel Xeon).", "HSE06 single point (8 atoms, 3×3×3 k-mesh): 11 s on 16 vCPUs (Intel Xeon).", "HSE06+SOC single point (8 atoms, 3×3×3 k-mesh): 44 s on 16 vCPUs (Intel Xeon).", "Together these used 20 vCPU-minutes."]}}